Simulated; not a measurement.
{"formula": "InAlP2", "space_group": "I-42d", "property": "core-level shift in X-ray photoemission", "of": {"line": "In 3d", "reference": "indium, in space group 139"}, "method": {"name": "r²SCAN without spin–orbit coupling, with a core electron taken out of one atom in a supercell of 64 atoms, and the valence electrons relaxed (ΔSCF). Our own script subtracts the reference crystal's result", "program": "VASP 6.6.1, with our DFT code and pydefect 0.10.1 for a charged supercell's images", "known_error": "In our tests on 31 lines of mostly covalent crystals with a gap and no oxygen or halogen, it missed the measured shifts by 0.3 eV on average, usually too high, and by about 0.9 in diamond, AlN and ZnS, while in ionic oxides most shifts were about 1 eV too high."}, "notes": ["The hole leaves the supercell charged. The screening part includes a correction of +0.22 eV for its periodic images, with the electrons' permittivity of 8.2 to 8.4 that our DFT code gives in r²SCAN.", "Counted from the valence band's top, as the known error's measurements of such crystals are too, a shift tells as much of that top as of the atom's charge. Counted from the Fermi level, as most spectra are, the line would lie higher by up to that top's real distance from the conduction band. The top is r²SCAN's, whose error differs between kinds of state, so a small shift between two crystals with unlike tops may be the functional's.", "A positive shift is a higher binding energy than the reference's. The initial-state part is from the level's depth in the ground state, and the screening part is positive where the hole is screened less well than in the reference. Satellites, vibrations and surfaces are left out.", "The level's depth is from the crystal's own cell, and the screening part from two runs of the supercell with the same settings, with the hole and without. There the hole's atom is a species of its own, and the others may have softer PAW files.", "The reference was calculated at its measured structure.", "The remaining notes are on the crystal's structure and ground state.", "The gap in r²SCAN is typically 20 to 30% too narrow, by our tests."], "structure": {"cell": {"a": 5.691, "c": 11.327}, "sites": [["In", "4a", 0, 0, 0], ["Al", "4b", 0, 0, 0.5], ["P", "8d", 0.2773, 0.25, 0.125]], "relaxed_in": "r²SCAN", "starting_structure": "a calculated one from the Alexandria database"}, "values": {"binding_energy_from_the_valence_band_top_eV": 443.64, "binding_energy_shift_eV": -0.26, "initial_state_part_eV": -0.93, "screening_part_eV": 0.67, "counted_from": "the valence band's top", "reference_counted_from": "the Fermi level"}, "ground_state": {"method": "r²SCAN", "program": "our DFT code", "energy_above_hull_meV_per_atom": 0, "magnetic_order": "none"}, "run_times": {"this_property": ["Our DFT code, r²SCAN DFPT permittivity and Born charges with their ground state (8 atoms, 5×5×5 k-mesh, 7×7×7 k-mesh for the density and further k-points of its own for the field's response): 20 s on 16 vCPUs (AMD EPYC).", "pydefect, image-charge correction: 2 s on 4 vCPUs (Intel Xeon).", "Its runs, timed or not, include those on its reference."]}}